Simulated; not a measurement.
{"formula": "Li6CaCeO6", "space_group": "P-31c", "property": "band gap", "method": {"name": "HSE06, without phonons or spin–orbit coupling, but for the values that name the coupling", "program": "dft", "known_error": "In our three tests on gaps that end in an empty f level, HSE06 without spin–orbit coupling lay 0 to 1.1 eV above the measured optical gap."}, "values": {"band_gap_eV": 4.52, "gap_type": "direct", "valence_top_at": "M", "conduction_bottom_at": "M", "least_direct_gap_eV": 4.52, "band_gap_with_spin_orbit_eV": 4.45}, "structure": {"cell": {"a": 5.798, "c": 10.649}, "sites": [["Li", "12i", 0.0594, 0.3684, 0.5638], ["Ca", "2a", 0, 0, 0.25], ["Ce", "2c", "1/3", "2/3", 0.25], ["O", "12i", 0.042, 0.3459, 0.3818]], "relaxed_in": "r²SCAN", "starting_structure": "a calculated one from the Materials Project"}, "ground_state": {"method": "r²SCAN", "program": "dft", "energy_above_hull_meV_per_atom": 44, "band_gap_eV": 2.79, "magnetic_order": "none"}, "notes_on_the_results": {"notes": ["The gap with spin–orbit coupling is HSE06's, less the 0.07 eV that the coupling takes from the gap in r²SCAN on this structure."]}, "run_times": {"this_property": ["HSE06 single point with band energies (28 atoms, 48 k-points, bands at 3 k-points): 1.8 min on 16 vCPUs (Intel Xeon).", "r²SCAN+SOC single point with band energies (28 atoms, 48 k-points, with a search for the band edges over many further k-points): 11 s on 16 vCPUs (Intel Xeon).", "Together these used 31 vCPU-minutes.", "Of these, the runs added for a study of the band edges with spin–orbit coupling (methods run: r²SCAN+SOC) used 2.9 vCPU-minutes.", "A calculation may also rest on runs that weren't added for it."]}}